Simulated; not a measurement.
{"formula": "Na2B2S5", "space_group": "Pnma", "property": "effective masses", "method": {"name": "r²SCAN without spin–orbit coupling or phonons, as the bare bands' conductivity masses, averaged over each edge's carriers at 300 K", "program": "The DFT code and BoltzTraP2 26.3.1", "known_error": "We have no test on bands as narrow as its holes', whose masses depend strongly on the functional, and whose real carriers often hop as small polarons, while in our tests the electrons' masses of 12 semiconductors were 8% off HSE06's."}, "notes": ["A carrier's mass is the harmonic mean over directions.", "The distance to the next band is the least at one k-point, among the states within 0.1 eV of the edge.", "Values are capped at 50 mₑ. A heavier mass is only rough, and the interpolation's noise can make it far too light.", "Coordinates of k are in the reciprocal axes of the conventional cell.", "The remaining notes are on the crystal's structure and ground state.", "The gap in r²SCAN is typically 20 to 30% too narrow, by our tests."], "values": {"electron_mass_mₑ": 2.0, "electron_masses_by_direction_mₑ": {"along c": 0.81, "along a": 5.0, "along b": 14}, "electron_density_of_states_mass_mₑ": 4.9, "effective_density_of_conduction_states_at_300_K_per_cm3": 2.8e+20, "conduction_bottom_at": "zone-boundary point k = (0, 0, 0.5)", "distance_to_the_next_conduction_band_eV": 0.0, "hole_mass_mₑ": 3.3, "hole_masses_by_direction_mₑ": {"along b": 1.5, "along c": 4.0, "along a": "over 50"}, "hole_density_of_states_mass_mₑ": 6.7, "effective_density_of_valence_states_at_300_K_per_cm3": 4.4e+20, "valence_top_at": "zone-boundary point k = (0, 0, 0.5)", "distance_to_the_next_valence_band_eV": 0.0}, "structure": {"cell": {"a": 12.518, "b": 7.447, "c": 8.314}, "sites": [["Na", "8d", 0.1661, 0.004, 0.0016], ["B", "4c", 0.0147, 0.25, 0.2913], ["B", "4c", 0.1227, 0.25, 0.5941], ["S", "4c", 0.1492, 0.25, 0.3775], ["S", "4c", 0.2283, 0.25, 0.7361], ["S", "4c", 0.4049, 0.25, 0.0657], ["S", "4c", 0.4845, 0.25, 0.8449], ["S", "4c", 0.4935, 0.25, 0.4193]], "relaxed_in": "r²SCAN", "starting_structure": "a measured one from the Crystallography Open Database"}, "ground_state": {"method": "r²SCAN", "program": "dft", "energy_above_hull_meV_per_atom": 0, "magnetic_order": "none"}, "notes_on_the_results": {"notes": ["Two bands meet at the conduction bottom.", "Holes, whose edge lies at the zone-boundary point k = (0, 0, 0.5): 1.54 mₑ along b, 4.03 along c and 190 along a, with a harmonic mean of 3.32. Their density-of-states mass, with all bands and valleys, is 6.74 mₑ. At the edge's own wavevector, the next band lies 0.01 eV lower. Among the states within 0.1 eV of the edge, that vertical distance falls to zero."]}, "run_times": {"this_property": ["r²SCAN single point with band energies, 5 runs (36 atoms, 18 k-points): from 11 s (bands at 20 k-points) to 71 s (bands at 320 k-points) on 16 vCPUs (AMD EPYC), summing to 3.9 min.", "r²SCAN single point with band energies (36 atoms, 18 k-points, bands at 2 k-points): 21 s on 4 vCPUs (AMD EPYC).", "BoltzTraP2, band interpolation and Boltzmann transport (36 atoms, 14 bands, 361 irreducible k-points): 3 s on 4 vCPUs (Intel Xeon).", "Together these used 64 vCPU-minutes."]}}